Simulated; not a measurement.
{"formula": "ThNCl", "space_group": "P4/nmm", "property": "Seebeck coefficient against doping and temperature", "of": {"carriers": "holes"}, "method": {"name": "Boltzmann equation at a constant relaxation time, on r²SCAN's bands with spin–orbit coupling", "program": "The DFT code and BoltzTraP2 26.3.1", "known_error": "In our only tests with gaps over 1 eV in r²SCAN, on three oxides and TiCoSb, whose gaps reach 2.2 eV, it fell short of all 14 measured coefficients, typically by a third."}, "notes": ["BoltzTraP2 interpolated the bands from 353 k-points that symmetry leaves distinct, and misses further points near the edges by about 1 meV.", "Each mass is that of one parabolic band with as many holes and the same conductivity or Seebeck coefficient.", "While one sign of carrier conducts, the coefficient depends on how the relaxation time changes with energy, and not on its length. The second set of values has scattering in proportion to the density of states, which in doped crystals missed measurements by more, nearly always falling short, and sometimes had the wrong sign.", "Doping only moves the Fermi level in the static crystal's bands, which is crude at 10²¹ per cm³. Phonon drag and polarons are left out, and whether the crystal can be so doped or so heated isn't calculated.", "The remaining notes are on the crystal's structure and ground state.", "The gap in r²SCAN is typically 20 to 30% too narrow, by our tests."], "caution": "Some of these results are doubtful; see the notes after them.", "structure": {"origin_choice": 2, "cell": {"a": 4.089, "c": 7.01}, "sites": [["Th", "2c", 0.25, 0.25, 0.1646], ["N", "2a", 0.75, 0.25, 0], ["Cl", "2c", 0.25, 0.25, 0.6227]], "relaxed_in": "r²SCAN", "starting_structure": "a calculated one from the Materials Project"}, "values": {"net_doping_per_cm3": [1e+18, 1e+19, 1e+20, 1e+21], "seebeck_coefficient_microvolt_per_K": {"300 K": [706, 508, 310, 119], "600 K": [770, 571, 373, 178], "900 K": [805, 606, 408, 211]}, "seebeck_coefficient_with_scattering_by_density_of_states_microvolt_per_K": {"300 K": [680, 482, 287, 104], "600 K": [745, 547, 349, 153], "900 K": [781, 583, 385, 188]}, "seebeck_coefficient_by_axis_microvolt_per_K": {"a": {"300 K": [706, 508, 310, 119], "600 K": [769, 571, 372, 176], "900 K": [804, 605, 407, 209]}, "c": {"300 K": [657, 459, 265, 136], "600 K": [870, 672, 478, 307], "900 K": [912, 714, 516, 316]}}, "conductivity_over_relaxation_time_1e18_per_ohm_m_s": {"300 K": [0.023, 0.23, 2.3, 22], "600 K": [0.021, 0.21, 2.1, 20], "900 K": [0.018, 0.18, 1.8, 17]}, "conductivity_over_relaxation_time_by_axis_1e18_per_ohm_m_s": {"a": {"300 K": [0.034, 0.34, 3.4, 33], "600 K": [0.031, 0.31, 3.1, 29], "900 K": [0.027, 0.27, 2.7, 26]}, "c": {"300 K": [0.00041, 0.0041, 0.038, 0.25], "600 K": [0.00044, 0.0044, 0.044, 0.49], "900 K": [0.00065, 0.0065, 0.066, 0.74]}}, "fermi_level_below_the_valence_band_top_eV": {"300 K": [-0.15, -0.09, -0.03, 0.05], "600 K": [-0.35, -0.23, -0.11, 0.03], "900 K": [-0.57, -0.39, -0.21, -0.02]}, "conductivity_mass_in_electron_masses": {"300 K": [1.2, 1.2, 1.2, 1.3], "600 K": [1.4, 1.4, 1.4, 1.4], "900 K": [1.5, 1.5, 1.5, 1.6]}, "seebeck_mass_in_electron_masses": {"300 K": [5.2, 5.2, 5.1, 4.5], "600 K": [4.3, 4.2, 4.2, 3.9], "900 K": [3.7, 3.7, 3.7, 3.5]}, "highest_power_factor_over_relaxation_time_1e10_W_per_m_K2_s": {"300 K": 34, "600 K": 62, "900 K": 78}, "doping_at_that_power_factor_per_cm3": {"300 K": 5e+20, "600 K": 1e+21, "900 K": 1e+21}, "seebeck_coefficient_at_that_power_factor_microvolt_per_K": {"300 K": 168, "600 K": 178, "900 K": 211}, "gap_of_these_bands_eV": 2.82}, "ground_state": {"method": "r²SCAN", "program": "dft", "energy_above_hull_meV_per_atom": 0, "magnetic_order": "none"}, "notes_on_the_results": {"notes": ["The bands have a gap of 2.82 eV, against a gap of 2.82 eV without spin–orbit coupling. r²SCAN puts empty f bands too low and filled ones too high, so these results would be unreliable if the narrow f bands of Th lay near a band edge, which this calculation doesn't tell.", "Within 0.3 eV of their top, the valence bands have maxima at a point near k = (0.31, 0.31, 0.5) (4 valleys) and at Γ (one valley, 0.29 eV lower). Here k is in the reciprocal axes of the conventional cell. Valleys with a barrier of under 15 meV between them count as one.", "The values without an axis are for grains of all orientations side by side. It can conduct under 5% as well along c as it does at best, so the coefficient there is of little use.", "The highest power factor is sought among the dopings of 10¹⁷ to 10²¹ per cm³ that give the coefficient the carriers' own sign, and leave the Fermi level within 0.5 eV of the gap. At 600 and 900 K it is still rising at one of those limits."]}, "run_times": {"this_property": ["r²SCAN+SOC single point with band energies, 3 runs (6 atoms, 72 k-points): from 8 s (bands at 50 k-points) to 15 s (bands at 192 k-points) on 16 vCPUs (AMD EPYC), summing to 34 s.", "BoltzTraP2, band interpolation and Boltzmann transport (6 atoms, 7 bands, 353 irreducible k-points): 5 s on 4 vCPUs (Intel Xeon).", "BoltzTraP2, band interpolation and search for valleys (6 atoms, 7 bands, 353 irreducible k-points): 3 s on 4 vCPUs (Intel Xeon).", "Together these used 9.6 vCPU-minutes."]}}